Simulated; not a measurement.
{"formula": "YBiO3", "space_group": "Pnma", "property": "doping limits", "method": {"name": "r²SCAN supercells of the charged native defects, at one k-point, corrected for their size, and set against HSE06's band edges", "program": "VASP 6.6.1, with our DFT code for the band edges and the permittivity, and pydefect 0.10.1 for the correction", "known_error": "Where two crystals' limits differed by 0.75 eV or more, the one with the lower value had reached the higher measured carrier density in 26 of 26 p-type pairs, mostly against three oxides, and 36 of 47 n-type ones, and in wide gaps the limits can be too hopeful by 0.7 eV or more."}, "notes": ["The limits are from vacancies of Y, Bi and O; interstitial Y, Bi and O; the antisites O on Y, O on Bi, Y on O, Bi on O and Bi on Y. Net charges are in brackets, with any spin. With its electrons paired, each is taken at its usual charges, or, if it has none, at growing charges of both signs, up to one that is too great for it, and beyond 4 only as far as its ions' full charges lead. Unpaired electrons are tried where one of those states has a level for them. A listed state needn't be the defect's stable one anywhere in the gap, and at a high charge may include carriers that the host traps beside it. The supercell has 80 atoms, and its images lie 11.5 Å apart. There, at one mean-value k-point, away from Γ, VASP relaxed 95 defect structures with PBEsol, and then, with r²SCAN, each defect's best at each charge that it held. A relaxation stops, often at its first step in the second functional, once it is predicted to gain under 4 meV more in the first or 8 meV in the second, and that gain is counted. One that runs out of steps may have up to 50 meV left. The size correction (after Kumagai and Oba) uses a static permittivity of 22 to 39 by axis.", "A limit is the Fermi level at which the first of these native defects costs nothing, and says nothing of whether a dopant dissolves or is shallow.", "The remaining notes are on the crystal's structure and ground state.", "With spin–orbit coupling a gap in r²SCAN is usually too narrow, so it needn't be nearer the real one than the gap without."], "caution": "Some of these results are doubtful; see the notes after them.", "values": {"host_band_gap_eV": 3.94, "p_type_limit_above_valence_band_eV": 0.46, "n_type_limit_below_conduction_band_eV": null, "growth_for_these_limits": "the best for each doping"}, "structure": {"cell": {"a": 6.233, "b": 8.395, "c": 5.755}, "sites": [["Y", "4a", 0, 0, 0], ["Bi", "4c", 0.0302, 0.25, 0.4875], ["O", "4c", 0.4486, 0.25, 0.6484], ["O", "8d", 0.1798, 0.567, 0.6638]], "relaxed_in": "r²SCAN", "starting_structure": "a calculated one from the Alexandria database"}, "ground_state": {"method": "r²SCAN", "program": "our DFT code", "energy_above_hull_meV_per_atom": 53, "magnetic_order": "none"}, "notes_on_the_results": {"notes": ["Aligned by the mean electrostatic potential, HSE06's valence-band top lies 0.44 eV below r²SCAN's, and its conduction-band bottom 0.16 eV above r²SCAN's, whose gap is 3.34 eV with the supercell's settings. These values leave out spin–orbit coupling, which narrows the ground state's gap by 0.40 eV. The chemical potentials are bounded by the crystal's competing phases, calculated in our DFT code with r²SCAN at 0 K, and by O₂ at 1000 K and 1 bar, with free energies from CODATA and the NIST-JANAF tables. Any lower form of its own formula is ignored. These energies put the crystal 53 meV per atom above its competing phases of other formulas, so it is taken as level with them, which narrows the chemical potentials' range or fixes them. No growth is in equilibrium with so unstable a crystal. Its own atoms' chemical potentials are on average 0.05 eV higher than those that are used, and one element's may be many times that, which could shift a limit either way.", "p-type limit: 0.46 eV, counted from the valence-band top into the gap. With the Fermi level there, Bi on Y (2+) costs nothing. This is with chemical potentials, counted from the elements at 0 K, of −8.03 eV for Y, −1.66 eV for Bi and −1.10 eV for O, in equilibrium with O₂ gas at 1000 K and 1 bar, solid Y₂O₃ from the Materials Project and solid Y₃Bi₅O₁₂ (structure by analogy). The limit depends on how stable solid Y₃Bi₅O₁₂ really is, for which only a predicted structure was used.", "In that growth, with the Fermi level at the valence-band top, the formation energies, in the order in which the donors would pin it, are −0.93 eV for Bi on Y (2+), −0.42 eV for the O vacancy (2+), −0.17 eV for Bi on Y (+, spin 1/2), 0.90 eV for Bi on O (5+), 1.40 eV for interstitial Bi (5+), 1.72 eV for interstitial Bi (4+, spin 1/2), 2.22 eV for Y on O (5+), 1.73 eV for interstitial Y (3+), 2.67 eV for Bi on O (4+, spin 1/2), 2.05 eV for interstitial Bi (3+), 3.64 eV for Y on O (4+, spin 1/2), 3.48 eV for Bi on O (3+), 4.91 eV for Y on O (3+), 1.74 eV for the O vacancy (+, spin 1/2), 4.22 eV for interstitial Bi (2+, spin 1/2), 5.54 eV for Bi on O (2+, spin 1/2), 7.33 eV for Y on O (2+, spin 1/2), 4.58 eV for O on Y (+), 4.64 eV for O on Bi (+), 7.03 eV for Bi on O (+) and 9.63 eV for Y on O (+). For O on Y (3+) there is only a rough estimate from PBEsol, by which it would pin the Fermi level later. Bi on Y (2+) has 6 O at 2.15 Å, where Y had 6 O at 2.28 to 2.31 Å.", "n-type limit: not settled, since the whole cell rearranged around the Bi vacancy (4−) and O on Y (5−), which might pin first. The structures that did settle put it at 1.53 eV or more, counted from the conduction-band bottom into the gap. With the Fermi level at that value, interstitial O (2−) costs nothing. This is with chemical potentials, counted from the elements at 0 K, of −6.37 eV for Y, 0.00 eV for Bi and −2.21 eV for O, in equilibrium with elemental Bi, solid Y₂O₃ from the Materials Project and solid Y₃Bi₅O₁₂ (structure by analogy). The limit depends on how stable solid Y₃Bi₅O₁₂ really is, for which only a predicted structure was used.", "In that growth, with the Fermi level at the conduction-band bottom, the formation energies, in the order in which the acceptors would pin it, are −3.06 eV for interstitial O (2−), −4.44 eV for the Bi vacancy (3−), −4.29 eV for the Y vacancy (3−), −6.31 eV for O on Bi (5−), −4.11 eV for O on Bi (4−, spin 1/2), −1.98 eV for O on Bi (3−), −1.18 eV for O on Y (3−), 1.35 eV for O on Bi (2−, spin 1/2), 2.09 eV for Bi on O (3−), 1.65 eV for O on Y (2−, spin 1/2), 4.41 eV for Y on O (3−), 3.32 eV for Bi on O (2−, spin 1/2), 4.36 eV for Bi on O (−), 4.90 eV for O on Y (−, spin 1), 6.07 eV for O on Bi (−) and 8.56 eV for Y on O (−). For O on Y (4−), Y on O (4−), a lower form of Bi on O (3−) and Bi on O (4−) there is only a rough estimate from PBEsol, by which each would pin the Fermi level later. Interstitial O (2−) has 2 Bi at 2.11 to 2.40 Å, 2 Y at 2.32 to 2.37 Å and 2 O at 2.56 Å, and one O atom has moved 1.3 Å away from it.", "HSE06 often falls short in a gap this wide. DD-RSH-CAM, a hybrid whose exact exchange follows the crystal's screening in r²SCAN, puts the band edges 4.5 eV apart, by our DFT code and without spin–orbit coupling. In oxides that is often 0.5 eV or more too wide. With its edges in place of HSE06's, the same defects would give a p-type limit of 0.85 eV. In our tests on four oxides and nitrides, published n-type limits lay within about 0.2 eV of DD-RSH-CAM's, and three p-type ones between the two hybrids'.", "O on Bi (3+) is left out, since it doesn't hold that charge here, and takes electrons from the valence band or from distant atoms. Y on O (2−) is left out, since it doesn't hold that charge here, and gives electrons to the conduction band or to distant atoms. Whether a defect holds a charge was tested only in PBEsol or r²SCAN, so a state that is left out might be held with the Fermi level between r²SCAN's band edge and HSE06's. One of the runs for O on Y (3−) gave no usable energy, so a cheaper form may have been missed. A hole or an electron in a wide orbital that is made of a band's own states is taken to move with that band's edge from r²SCAN to HSE06. The formation energies above include that change, which is 0.88 eV for O on Bi (−).", "Another form of this crystal is 2 meV per atom lower, so this one may be unstable to a distortion that this supercell can't hold.", "The remaining notes are on the crystal's structure and ground state.", "Without spin–orbit coupling, a wide gap in r²SCAN of an oxide of Bi is typically within about 10% of the measured edge of absorption."]}, "run_times": {"this_property": ["Our DFT code, r²SCAN single point (20 atoms, 36 k-points): 16 s on 4 vCPUs (Intel Xeon).", "Our DFT code, HSE06 single point with band energies (20 atoms, 24 k-points, bands at 3 k-points): 76 s on 16 vCPUs (AMD EPYC).", "Our DFT code, r²SCAN single point with band energies (20 atoms, 64 k-points, bands at 4 k-points): 13 s on 4 vCPUs (AMD EPYC).", "Our DFT code, r²SCAN DFPT Γ-point phonons, permittivity and Born charges with their ground state (20 atoms, 36 k-points, further k-points of its own for the field's response): 62 s on 16 vCPUs (AMD EPYC).", "pydefect, finite-size charge corrections, 133 runs: 2 to 4 s each on 4 vCPUs, summing to 5.6 min.", "Our DFT code, r²SCAN DFPT permittivity and Born charges with their ground state (20 atoms, 36 k-points, further k-points of its own for the field's response): 27 s on 16 vCPUs (AMD EPYC).", "Our DFT code, RPA@r²SCAN dielectric matrix at one q-point with its ground state (20 atoms, 2 k-points, 1,256 empty bands, 150 eV screening cutoff): 26 s on 16 vCPUs (AMD EPYC).", "Our DFT code, DD-RSH-CAM single point (20 atoms, 24 k-points): 79 s on 16 vCPUs (Intel Xeon).", "Our DFT code, DD-RSH-CAM's screened stand-in single point with band energies (20 atoms, 24 k-points, bands at 3 k-points): 2.2 min on 16 vCPUs (Intel Xeon).", "Its runs, timed or not, include those on the perfect crystal, and any on an element, but not those behind its hull of competing phases."]}}